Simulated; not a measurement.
{"formula": "Sm2Ti2O5S2", "space_group": "I4/mmm", "property": "relaxed structure and ground state", "method": {"name": "r²SCAN", "program": "VASP 6.6.1", "in_general": "The crystal is relaxed with density functional theory in VASP, a plane-wave PAW code, using r²SCAN, a meta-GGA functional, with spin. DFT starts from a learned potential's guess (PET-MAD or PET-OMat) where that lies near the starting structure, and from the starting structure too where the guess goes far. A few collinear magnetic orders are tried wherever a moment survives, and the relaxation keeps the starting symmetry unless such an order lowers it. All this is at 0 K, for perfectly ordered crystals, without zero-point energy, spin–orbit coupling, a Hubbard U or long-range dispersion forces. VASP gives the energies, forces and stresses, and our own optimiser moves the atoms and the cell, with the stress corrected for the finite cutoff.", "caveats": ["Sm's empty 4f level may really lie below the conduction band, and narrow the gap.", "Holding 4f in the core leaves false steps in formation energy. Beyond La's own error against measurement, our sesquioxides in plain r²SCAN are bound too weakly by 0.4 eV for each Pr, 0.2 for Nd and 0.1 for Sm, Gd or Lu, and too strongly by 0.1 for Tb to Er and 0.25 for Tm.", "The steps are smaller in halides and alloys. The energy above competing phases mostly cancels these steps. A frozen 4f shell overstates the lanthanides' contraction. In our r²SCAN tests against measured cells, insulators' volumes were typically 2% too large with Pr or Nd and 1 to 2% too small with Dy to Tm, against 0.5% too large with Y, La or Lu.", "Our PAW files hold the 4f electrons of Sm in the core, as those of a trivalent ion, so its 4f moments and levels are left out unless a method treats that shell by name."]}, "notes": ["Sm is calculated as trivalent, with its 4f electrons held in the core, so their moment and levels are left out."], "structure": {"cell": {"a": 3.819, "c": 23.131}, "sites": [["Sm", "4e", 0, 0, 0.3345], ["Ti", "4e", 0, 0, 0.0776], ["O", "2a", 0, 0, 0], ["O", "8g", 0, 0.5, 0.097], ["S", "4e", 0, 0, 0.2037]], "relaxed_in": "r²SCAN", "starting_structure": "a measured one from the Crystallography Open Database", "before_relaxation": {"space_group": "I4/mmm", "cell": {"a": 3.819, "c": 22.964}, "sites": [["Sm", "4e", 0, 0, 0.3338], ["Ti", "4e", 0, 0, 0.0781], ["O", "2a", 0, 0, 0], ["O", "8g", 0, 0.5, 0.0975], ["S", "4e", 0, 0, 0.2037]]}}, "values": {"volume_Å3_per_atom": 15.33, "density_g_per_cm3": 5.32, "band_gap_eV": 1.17, "least_direct_gap_eV": 1.17, "magnetic_order_without_4f_moments": "none"}, "measured": ["Measured at an unlisted temperature: a = 3.819 Å and c = 22.964 Å (C. R. Acad. Sci. Paris, T. 1, Serie II 2, 93, 1999; COD 1009075). The relaxed volume is 0.7% larger. In the measured cell, the relaxed fractional coordinates put every atom within 0.02 Å of its measured place."], "notes_on_the_results": {"notes": ["Relaxed Sm₂Ti₂O₅S₂: space group I4/mmm, 11 atoms in the primitive cell, 15.33 Å³ per atom, 5.32 g/cm³", "Neighbours: Sm has 4 O at 2.48 Å and 5 S (4 at 2.84 and 1 at 3.02 Å). Ti has 5 O (1 at 1.79 and 4 at 1.96 Å) and 1 S at 2.92 Å [TiO₅S octahedron, uneven bonds, angles 77 to 103°]. O1 has 2 Ti at 1.79 Å (180° apart). O2 has 2 Ti at 1.96 Å (153° apart) and 2 Sm at 2.48 Å. S has 5 Sm (4 at 2.84 and 1 at 3.02 Å) and 1 Ti at 2.92 Å. The shortest Sm–Ti distance is 3.38 Å, Ti–Ti 3.59 Å and Sm–Sm 3.82 Å.", "Formation energy: −3.199 eV per atom, from rhombohedral Sm (space group R-3m), ω-Ti (space group P6/mmm, lower in r²SCAN than its usual form), O₂ molecules and orthorhombic S₈ (space group Fddd).", "Holding 4f in the core leaves false steps in formation energy. Beyond La's own error against measurement, our sesquioxides in plain r²SCAN are bound too weakly by 0.4 eV for each Pr, 0.2 for Nd and 0.1 for Sm, Gd or Lu, and too strongly by 0.1 for Tb to Er and 0.25 for Tm. The steps are smaller in halides and alloys. The energy above competing phases mostly cancels these steps. A frozen 4f shell overstates the lanthanides' contraction. In our r²SCAN tests against measured cells, insulators' volumes were typically 2% too large with Pr or Nd and 1 to 2% too small with Dy to Tm, against 0.5% too large with Y, La or Lu. Sm's empty 4f level may really lie below the conduction band, and narrow the gap.", "Magnetism: no moments survive from a start with parallel spins. Sm's 4f moment is left out, since its 4f electrons are held in the core.", "Band gap (r²SCAN): 1.17 eV, direct, at Γ."]}, "run_times": {"this_calculation": ["VASP, r²SCAN single point, 2 runs (11 atoms): 1.8 min (25 k-points, spin-polarised, light settings) and 2.3 min (128 k-points) on 4 vCPUs (AMD EPYC).", "The learned potential PET-OMat, finite-difference Hessian to precondition DFT's relaxation (11 atoms): 13 s on 4 vCPUs (AMD EPYC).", "VASP, r²SCAN relaxation (11 atoms, 25 k-points, 2 steps): 1.9 min on 4 vCPUs (AMD EPYC).", "VASP, r²SCAN single point with band energies (11 atoms, 49 k-points, bands at 121 k-points): 8.7 min on 4 vCPUs (AMD EPYC).", "Together these used 59 vCPU-minutes."]}}